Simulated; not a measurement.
{"formula": "AuSnAs", "space_group": "C2", "property": "Seebeck coefficient against doping and temperature", "of": {"carriers": "holes"}, "method": {"name": "Boltzmann equation at a constant relaxation time, on r²SCAN's bands with spin–orbit coupling and without rVV10", "program": "The DFT code and BoltzTraP2 26.3.1", "known_error": "In our tests on six undoped semimetals at 300 K, it had the wrong sign in four, and missed the measured coefficients by 9 to 177 μV/K. In later tests with the DFT code on ScAs and WSi₂, whose bands overlap by over 1 eV, it had the right signs, and missed their small coefficients by up to 7 μV/K. In our tests on 18 doped crystals with gaps under 1 eV in r²SCAN, it missed 76 measured coefficients by 24 μV/K in the median, and nine in ten by under 100."}, "notes": ["BoltzTraP2 interpolated the bands from 605 k-points that symmetry leaves distinct, and misses further points near the edges by about 3 meV.", "Each mass is that of one parabolic band with as many holes and the same conductivity or Seebeck coefficient. Those are of the holes alone, and count the undoped crystal's own among them.", "The values without an axis are for grains of all orientations side by side. In so low a symmetry the axes are the conductivity's principal ones, which are found anew at each doping and temperature.", "While one sign of carrier conducts, the coefficient depends on how the relaxation time changes with energy, and not on its length. The second set of values has scattering in proportion to the density of states, which in doped crystals missed measurements by more, nearly always falling short, and sometimes had the wrong sign.", "Doping only moves the Fermi level in the static crystal's bands, which is crude at 10²¹ per cm³. Phonon drag and polarons are left out, and whether the crystal can be so doped or so heated isn't calculated."], "caution": "Some of these results are doubtful; see the notes after them.", "values": {"net_doping_per_cm3": [1e+18, 1e+19, 1e+20, 1e+21], "seebeck_coefficient_microvolt_per_K": {"300 K": [-33, 130, 98, 35], "600 K": [-41, 8, 152, 69], "900 K": [-31, -15, 107, 100]}, "seebeck_coefficient_with_scattering_by_density_of_states_microvolt_per_K": {"300 K": [31, 55, 32, -8], "600 K": [18, 30, 56, -5], "900 K": [16, 20, 47, 7]}, "seebeck_coefficient_by_axis_microvolt_per_K": {"best conducting": {"300 K": [21, 156, 100, 28], "600 K": [13, 62, 157, 58], "900 K": [10, 26, 128, 87]}, "second": {"300 K": [-102, 104, 100, 42], "600 K": [-105, -58, 150, 80], "900 K": [-75, -60, 82, 110]}, "third": {"300 K": [-91, 33, 71, 66], "600 K": [-132, -111, 102, 126], "900 K": [-122, -112, 19, 164]}}, "conductivity_over_relaxation_time_1e18_per_ohm_m_s": {"300 K": [0.94, 1.4, 10, 75], "600 K": [4.5, 4.5, 10, 70], "900 K": [11, 11, 13, 63]}, "conductivity_over_relaxation_time_by_axis_1e18_per_ohm_m_s": {"best conducting": {"300 K": [1.6, 2.6, 21, 140], "600 K": [7.6, 7.9, 21, 130], "900 K": [19, 19, 25, 120]}, "second": {"300 K": [0.88, 1.1, 7.8, 69], "600 K": [4.5, 4.3, 8.1, 64], "900 K": [11, 11, 12, 58]}, "third": {"300 K": [0.39, 0.41, 1.4, 13], "600 K": [1.4, 1.3, 1.5, 14], "900 K": [3.0, 3.0, 2.7, 14]}}, "undoped_seebeck_coefficient_microvolt_per_K": {"300 K": -62, "600 K": -46, "900 K": -32}, "undoped_seebeck_coefficient_with_scattering_by_density_of_states_microvolt_per_K": {"300 K": 22, "600 K": 17, "900 K": 15}, "undoped_seebeck_coefficient_by_axis_microvolt_per_K": {"best conducting": {"300 K": -10, "600 K": 8, "900 K": 9}, "second": {"300 K": -130, "600 K": -110, "900 K": -76}, "third": {"300 K": -102, "600 K": -134, "900 K": -123}}, "undoped_conductivity_over_relaxation_time_1e18_per_ohm_m_s": {"300 K": 0.96, "600 K": 4.5, "900 K": 11}, "undoped_conductivity_over_relaxation_time_by_axis_1e18_per_ohm_m_s": {"best conducting": {"300 K": 1.6, "600 K": 7.5, "900 K": 18}, "second": {"300 K": 0.92, "600 K": 4.5, "900 K": 11}, "third": {"300 K": 0.41, "600 K": 1.4, "900 K": 3.1}}, "undoped_carriers_of_each_sign_per_cm3": {"300 K": 3.7e+18, "600 K": 2e+19, "900 K": 5.9e+19}, "fermi_level_below_the_valence_band_top_eV": {"300 K": [0.01, 0.05, 0.16, 0.42], "600 K": [0.02, 0.03, 0.13, 0.39], "900 K": [0.03, 0.04, 0.1, 0.36]}, "conductivity_mass_in_electron_masses": {"300 K": [0.24, 0.25, 0.28, 0.38], "600 K": [0.28, 0.28, 0.29, 0.41], "900 K": [0.32, 0.32, 0.33, 0.45]}, "seebeck_mass_in_electron_masses": {"300 K": [0.38, 0.43, 0.76, 1.2], "600 K": [0.68, 0.69, 0.82, 1.2], "900 K": [0.88, 0.88, 0.93, 1.2]}, "highest_power_factor_over_relaxation_time_1e10_W_per_m_K2_s": {"300 K": 11, "600 K": 35, "900 K": 63}, "doping_at_that_power_factor_per_cm3": {"300 K": 2e+20, "600 K": 4e+20, "900 K": 8e+20}, "seebeck_coefficient_at_that_power_factor_microvolt_per_K": {"300 K": 77, "600 K": 97, "900 K": 109}, "with_a_coefficient_of_at_least_100_microvolt_per_K": {"highest_power_factor_over_relaxation_time_1e10_W_per_m_K2_s": {"300 K": 9.7, "600 K": 35}, "doping_at_that_power_factor_per_cm3": {"300 K": 9e+19, "600 K": 4e+20}, "seebeck_coefficient_at_that_power_factor_microvolt_per_K": {"300 K": 101, "600 K": 101}}, "gap_of_these_bands_eV": 0.01}, "structure": {"cell": {"a": 7.598, "b": 6.555, "c": 6.638, "beta": 117.62}, "sites": [["Au", "4c", 0.2458, 0, 0.2641], ["Sn", "4c", 0.2072, 0.3724, 0.087], ["As", "4c", 0.1818, 0.142, 0.5786]], "relaxed_in": "r²SCAN+rVV10", "starting_structure": "a calculated one, made by putting other elements into a structure from the Materials Project or the Crystallography Open Database and relaxing it with the learned potential PET-OMat"}, "ground_state": {"method": "r²SCAN+rVV10", "program": "dft", "energy_above_hull_meV_per_atom": 24, "magnetic_order": "none"}, "notes_on_the_results": {"notes": ["The undoped crystal's own electrons and holes change the coefficient by 10 μV/K or more up to 10¹⁹ per cm³ at 300 K, up to 10²⁰ at 600 K and up to 10²⁰ at 900 K, and the second set's often at heavier doping and lower temperature too. Those values, of which some even have their sign reversed, hang on the gap, and on giving electrons and holes the same relaxation time. r²SCAN usually makes a gap too narrow. HSE06 gives these bands a gap of 0.14 eV.", "The bands have next to no gap or overlap, against a gap of 0.06 eV without spin–orbit coupling. A narrow gap or an overlap can change much with the method, and these results with it.", "Within 0.3 eV of their top, the valence bands have maxima at a point near k = (0.33, 0, −0.38) (2 valleys, in one spin–orbit branch), at a point near k = (0.33, 0, −0.4) (2 valleys, in one spin–orbit branch, 0.12 eV lower), at a point near k = (0.64, 0, −0.32) (2 valleys, in one spin–orbit branch, 0.16 eV lower) and at a point near k = (0.01, 0.37, 0) (2 valleys, in one spin–orbit branch, 0.27 eV lower). Here k is in the reciprocal axes of the conventional cell. Valleys with a barrier of under 15 meV between them count as one. Where the coupling parts the spins, a valley that is named for a point may lie beside it.", "If the real crystal has a gap, even HSE06 may leave it too narrow or closed, since the structure was relaxed without one, which can move the bonds that set it.", "The undoped values hang on the gap, and the coefficient above all on the assumption that electrons and holes have the same relaxation time. At 300, 600 and 900 K the two sets disagree even in its sign, so the bands alone don't settle it.", "The highest power factor is sought among the dopings of 10¹⁷ to 10²¹ per cm³ that give the coefficient the carriers' own sign, and leave the Fermi level within 0.5 eV of the gap. At 300 and 600 K its coefficient is under 100 μV/K in size, so the carriers' own conduction of heat would leave a poor thermoelectric.", "The remaining notes are on the crystal's structure and ground state.", "The crystal lies 24 meV per atom above another structure of this formula, one from our own calculations in space group P2_13.", "The ground state's bands, in r²SCAN+rVV10, touch or overlap only slightly, and that functional can close a real gap."]}, "run_times": {"this_property": ["r²SCAN single point, 2 runs (6 atoms): 9 s (60 k-points) and 18 s (240 k-points) on 4 vCPUs (AMD EPYC).", "r²SCAN single point with band energies (6 atoms, 144 k-points, bands at 238 k-points): 13 s on 16 vCPUs (AMD EPYC).", "r²SCAN single point with band energies, 3 runs (6 atoms, 144 k-points): from 16 s (bands at 34 k-points) to 23 s (bands at 83 k-points) on 4 vCPUs (AMD EPYC), summing to 57 s.", "r²SCAN+SOC single point with band energies, 3 runs (6 atoms, 147 k-points): from 22 s (bands at 72 k-points) to 49 s (bands at 270 k-points) on 16 vCPUs (AMD EPYC), summing to 2.0 min.", "BoltzTraP2, band interpolation and Boltzmann transport (6 atoms, 10 bands, 605 irreducible k-points): 9 s on 4 vCPUs (AMD EPYC).", "BoltzTraP2, band interpolation and search for valleys (6 atoms, 10 bands, 605 irreducible k-points): 6 s on 4 vCPUs (AMD EPYC).", "Together these used 42 vCPU-minutes."]}}